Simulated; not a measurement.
{"formula": "WMo3Te6Se2", "space_group": "P-6m2", "property": "refractive index and optical absorption", "method": {"name": "r²SCAN+rVV10 by independent particles, moved to HSE06's gap, without excitons, local fields, phonons or spin–orbit coupling", "program": "dft", "known_error": "In our tests on 54 crystals with direct gaps over 1.2 eV, it missed the refractive index measured below the gap by 3% on average, while Abbe numbers were about a quarter too high, and absorption near the edge was often only half the measured."}, "notes": ["Local fields would lower the index and the absorption most for light polarised perpendicular to its layers. In our tests on four layered semiconductors, that index less the one within the layers was 0.2 to 0.6 too high, so a large birefringence may be half the real one, and a small one many times too small or of the wrong sign. If p, d or f levels of W and Te form a band edge, spin–orbit coupling mixes them, which can brighten a weak or forbidden transition, though not one that parity forbids, and can shrink the spread between polarisations.", "The remaining notes are on the crystal's structure and ground state.", "Without spin–orbit coupling, a narrow gap in r²SCAN+rVV10 of a compound of Sb, Te, Hg or Tl can be too wide as well as too narrow."], "caution": "Some of these results are doubtful; see the notes after them.", "structure": {"cell": {"a": 3.474, "c": 27.917}, "sites": [["W", "1a", 0, 0, 0], ["Mo", "1b", 0, 0, 0.5], ["Mo", "2h", "1/3", "2/3", 0.2434], ["Te", "2g", 0, 0, 0.1783], ["Te", "2g", 0, 0, 0.3086], ["Te", "2h", "1/3", "2/3", 0.4348], ["Se", "2h", "1/3", "2/3", 0.0576]], "relaxed_in": "r²SCAN+rVV10", "starting_structure": "a calculated one from the Alexandria database"}, "values": {"refractive_index_at_long_wavelengths": 3.84, "electronic_permittivity": 14.7, "refractive_index_at_589_nm": 4.65, "refractive_index_at_589_nm_by_polarisation": {"across c": 5.03, "along c": 3.93}, "birefringence_at_long_wavelengths": 0.796, "birefringence_at_589_nm": 1.099, "abbe_number": null, "onset_of_direct_absorption_at_1_per_μm_eV": 1.42, "onset_above_band_gap_eV": 0.65, "onset_of_direct_absorption_at_10_per_μm_eV": 1.68, "direct_absorption_at_589_nm_per_μm": 31, "efficiency_of_an_ideal_solar_cell_0.5_μm_thick_by_direct_absorption_percent": 14.4}, "ground_state": {"method": "r²SCAN+rVV10", "program": "dft", "energy_above_hull_meV_per_atom": 27, "magnetic_order": "none"}, "notes_on_the_results": {"notes": ["Every transition is moved up by 0.26 eV, which makes the least direct gap 0.77 eV, as in HSE06. That is also its band gap.", "The transition across r²SCAN+rVV10's least direct gap, at K, is weak: its Kane energy 2|p|²/m is 0.01 eV, as a mean over polarisations (0.02 across c and 0.00 along c). The first transition at that point whose mean Kane energy is 1 eV or more lies 0.66 eV higher.", "Direct absorption that is under 1 per μm, but can still matter in a thick piece, begins at the least direct gap of 0.77 eV.", "Some polarisation reaches 1 per μm at 1.41 eV, and at 1.71 eV all of them do, a spread of 0.30 eV. By axis, it is first reached at 1.41 eV across c and 1.71 eV along c.", "Up to 8 eV, the mean ε₂, smoothed by 0.1 eV, has peaks of 14 at 2.2 eV, 16 at 3.2 eV and 16 at 4.2 eV.", "Light of 589 nm lies above the direct gap, so the index there is the real part of a complex one, which we haven't tested and which can change fast with the wavelength. The mean index doesn't rise from 656 nm to 486, where it is 4.68 and 4.10, so it has no Abbe number.", "Sunlight (AM1.5G) offers 56.4 mA/cm² above the band gap of 0.77 eV, of which a film 500 nm thick on a mirror, with no reflection at its front, absorbs 33.0. With only the radiative loss of a perfect absorber with that gap, a film's efficiency would be 14.4%.", "Spin–orbit coupling, which is left out, narrows the least direct gap by 0.15 eV, and may move the onsets by as much.", "The onsets share the error of HSE06's gap. In our tests on 27 semiconductors to which it gave under 1 eV, HSE06 missed the measured gap by 0.2 eV on average."]}, "run_times": {"this_property": ["HSE06 single point with band energies (12 atoms, 64 k-points, bands at 6 k-points): 67 s on 16 vCPUs (AMD EPYC).", "HSE06 single point (12 atoms, 64 k-points): 33 s on 16 vCPUs (AMD EPYC).", "r²SCAN+rVV10 single point with independent-particle optics (12 atoms, 200 k-points, 166 bands, k·p interpolation between the k-points): 2.2 min on 4 vCPUs (AMD EPYC).", "r²SCAN+rVV10 single point with independent-particle optics (12 atoms, 200 k-points, 1 k-point for the optics, 39 empty bands): 68 s on 4 vCPUs (AMD EPYC).", "Together these used 40 vCPU-minutes."]}}